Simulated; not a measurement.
{"series": "Ions by the loss of NH2 from Ge(NH2)X, in the gas", "what_changes": "the ligand X", "about": "These values are gathered from the members' own records, and the series may have further members that aren't given here. A pair of members is compared in the methods that have both. The methods disagree on it if two put it in opposite orders, each by more than any stated margin, and it's otherwise too close to tell if one is within that margin. Signs are counted likewise. A percentage is null where the mean size is within the margin. Agreement between methods doesn't show that they're right.", "quantities": [{"quantity": "the threshold at 0 K of dissociative attachment, with the electron on what is lost, in eV", "methods_and_checks": ["A threshold is the least energy that an electron has to bring for the parts at rest, with no barrier or resonance calculated, and a negative one means that the step gives out energy. Single points in PySCF, in a triple-zeta basis with diffuse functions (quadruple zeta for CCSD(T)), on ωB97X-D3(BJ) structures, with a shared spin–orbit shift and, unless the value is vertical, zero-point energy. A member may never have been made. Each ion has the lowest form that any start reached. Other isomers weren't searched for, and may lie lower. Thresholds of attachment aren't checked against measurements."], "members": [{"member": "e⁻ + GeH(NH2) → GeH + NH2⁻ (X = H)", "ωB97M-V": 3.07, "PBE0-D3(BJ)": 3.15, "r²SCAN-D4": 3.13, "B2GP-PLYP-D3(BJ)": 3.11, "CCSD(T)": 3.05}, {"member": "e⁻ + GeMe(NH2) → GeMe + NH2⁻ (X = Me)", "ωB97M-V": 3.09, "PBE0-D3(BJ)": 3.15, "r²SCAN-D4": 3.12, "B2GP-PLYP-D3(BJ)": 3.13, "CCSD(T)": 3.08}, {"member": "e⁻ + GeF(NH2) → GeF + NH2⁻ (X = F)", "ωB97M-V": 3.19, "PBE0-D3(BJ)": 3.25, "r²SCAN-D4": 3.24, "B2GP-PLYP-D3(BJ)": 3.23, "CCSD(T)": 3.18}, {"member": "e⁻ + GeCl(NH2) → GeCl + NH2⁻ (X = Cl)", "ωB97M-V": 3.08, "PBE0-D3(BJ)": 3.14, "r²SCAN-D4": 3.11, "B2GP-PLYP-D3(BJ)": 3.12, "CCSD(T)": 3.06}, {"member": "e⁻ + Ge(NH2)2 → Ge(NH2) + NH2⁻ (X = NH2, amido)", "ωB97M-V": 2.93, "PBE0-D3(BJ)": 2.96, "r²SCAN-D4": 2.91, "B2GP-PLYP-D3(BJ)": 2.94, "CCSD(T)": 2.89}, {"member": "e⁻ + Ge(NH2)(dmamp) → Ge(dmamp) + NH2⁻ (X = dmamp, 1-dimethylamino-2-methyl-2-propoxo)", "ωB97M-V": 2.85, "PBE0-D3(BJ)": 2.83, "r²SCAN-D4": 2.79, "B2GP-PLYP-D3(BJ)": 2.84}], "agreement": {"margin": 0.05, "all methods": {"on_each_member's_sign": {"agree": 6, "disagree": 0}, "on_each_pair's_order": {"agree": 12, "disagree": 0, "too_close_to_tell": 3}}, "PBE0-D3(BJ) against ωB97M-V": {"on_each_member's_sign": {"agree": 6, "disagree": 0}, "on_each_pair's_order": {"agree": 12, "disagree": 0, "too_close_to_tell": 3}, "mean_difference": 0.045, "mean_absolute_difference_as_percent_of_the_mean_size": 1.7, "mean_absolute_difference_in_changes_between_members_as_percent_of_their_mean_size": 26.9}, "r²SCAN-D4 against ωB97M-V": {"on_each_member's_sign": {"agree": 6, "disagree": 0}, "on_each_pair's_order": {"agree": 12, "disagree": 0, "too_close_to_tell": 3}, "mean_difference": 0.015, "mean_absolute_difference_as_percent_of_the_mean_size": 1.4, "mean_absolute_difference_in_changes_between_members_as_percent_of_their_mean_size": 37.0}, "B2GP-PLYP-D3(BJ) against ωB97M-V": {"on_each_member's_sign": {"agree": 6, "disagree": 0}, "on_each_pair's_order": {"agree": 12, "disagree": 0, "too_close_to_tell": 3}, "mean_difference": 0.0267, "mean_absolute_difference_as_percent_of_the_mean_size": 1.0, "mean_absolute_difference_in_changes_between_members_as_percent_of_their_mean_size": 15.5}, "CCSD(T) against ωB97M-V": {"on_each_member's_sign": {"agree": 5, "disagree": 0}, "on_each_pair's_order": {"agree": 7, "disagree": 0, "too_close_to_tell": 3}, "mean_difference": -0.02, "mean_absolute_difference_as_percent_of_the_mean_size": 0.7, "mean_absolute_difference_in_changes_between_members_as_percent_of_their_mean_size": 13.0}}}, {"quantity": "the threshold at 0 K of dissociative ionisation, in eV", "methods_and_checks": ["A threshold is the least energy that an electron has to bring for the parts at rest, with no barrier or resonance calculated, and a negative one means that the step gives out energy. Single points in PySCF, in a triple-zeta basis with diffuse functions (quadruple zeta for CCSD(T)), on ωB97X-D3(BJ) structures, with a shared spin–orbit shift and, unless the value is vertical, zero-point energy. A member may never have been made. Each ion has the lowest form that any start reached. Other isomers weren't searched for, and may lie lower. The check that follows covers only the members that are marked as within it. On 16 measured thresholds of dissociative ionisation (of halomethanes, three hydrides and three carbonyls), ωB97M-V is off by a mean of 0.25 eV (2.1%), which passes the limit of 3% that was set beforehand, as do its trends."], "members": [{"member": "e⁻ + GeH(NH2) → GeH⁺ + NH2 + 2 e⁻ (X = H)", "ωB97M-V": 11.42, "PBE0-D3(BJ)": 11.53, "r²SCAN-D4": 11.65, "B2GP-PLYP-D3(BJ)": 11.49, "CCSD(T)": 11.54}, {"member": "e⁻ + GeMe(NH2) → GeMe⁺ + NH2 + 2 e⁻ (X = Me)", "ωB97M-V": 10.66, "PBE0-D3(BJ)": 10.7, "r²SCAN-D4": 10.77, "B2GP-PLYP-D3(BJ)": 10.73, "CCSD(T)": 10.81}, {"member": "e⁻ + GeF(NH2) → GeF⁺ + NH2 + 2 e⁻ (X = F)", "ωB97M-V": 11.29, "PBE0-D3(BJ)": 11.36, "r²SCAN-D4": 11.4, "B2GP-PLYP-D3(BJ)": 11.35, "CCSD(T)": 11.4}, {"member": "e⁻ + GeCl(NH2) → GeCl⁺ + NH2 + 2 e⁻ (X = Cl)", "ωB97M-V": 11.06, "PBE0-D3(BJ)": 11.1, "r²SCAN-D4": 11.12, "B2GP-PLYP-D3(BJ)": 11.1, "CCSD(T)": 11.16}, {"member": "e⁻ + Ge(NH2)2 → Ge(NH2)⁺ + NH2 + 2 e⁻ (X = NH2, amido)", "ωB97M-V": 10.36, "PBE0-D3(BJ)": 10.39, "r²SCAN-D4": 10.42, "B2GP-PLYP-D3(BJ)": 10.39, "CCSD(T)": 10.45}, {"member": "e⁻ + Ge(NH2)(dmamp) → Ge(dmamp)⁺ + NH2 + 2 e⁻ (X = dmamp, 1-dimethylamino-2-methyl-2-propoxo)", "ωB97M-V": 8.64, "PBE0-D3(BJ)": 8.57, "r²SCAN-D4": 8.56, "B2GP-PLYP-D3(BJ)": 8.56}], "agreement": {"margin": 0.05, "all methods": {"on_each_member's_sign": {"agree": 6, "disagree": 0}, "on_each_pair's_order": {"agree": 15, "disagree": 0}}, "PBE0-D3(BJ) against ωB97M-V": {"on_each_member's_sign": {"agree": 6, "disagree": 0}, "on_each_pair's_order": {"agree": 15, "disagree": 0}, "mean_difference": 0.0367, "mean_absolute_difference_as_percent_of_the_mean_size": 0.6, "mean_absolute_difference_in_changes_between_members_as_percent_of_their_mean_size": 6.0}, "r²SCAN-D4 against ωB97M-V": {"on_each_member's_sign": {"agree": 6, "disagree": 0}, "on_each_pair's_order": {"agree": 15, "disagree": 0}, "mean_difference": 0.0817, "mean_absolute_difference_as_percent_of_the_mean_size": 1.0, "mean_absolute_difference_in_changes_between_members_as_percent_of_their_mean_size": 10.2}, "B2GP-PLYP-D3(BJ) against ωB97M-V": {"on_each_member's_sign": {"agree": 6, "disagree": 0}, "on_each_pair's_order": {"agree": 15, "disagree": 0}, "mean_difference": 0.0317, "mean_absolute_difference_as_percent_of_the_mean_size": 0.6, "mean_absolute_difference_in_changes_between_members_as_percent_of_their_mean_size": 5.2}, "CCSD(T) against ωB97M-V": {"on_each_member's_sign": {"agree": 5, "disagree": 0}, "on_each_pair's_order": {"agree": 10, "disagree": 0}, "mean_difference": 0.114, "mean_absolute_difference_as_percent_of_the_mean_size": 1.0, "mean_absolute_difference_in_changes_between_members_as_percent_of_their_mean_size": 5.1}}}, {"quantity": "the threshold at 0 K of dissociative attachment, with the electron on what remains, in eV", "methods_and_checks": ["A threshold is the least energy that an electron has to bring for the parts at rest, with no barrier or resonance calculated, and a negative one means that the step gives out energy. Single points in PySCF, in a triple-zeta basis with diffuse functions (quadruple zeta for CCSD(T)), on ωB97X-D3(BJ) structures, with a shared spin–orbit shift and, unless the value is vertical, zero-point energy. A member may never have been made. Each ion has the lowest form that any start reached. Other isomers weren't searched for, and may lie lower. Thresholds of attachment aren't checked against measurements."], "members": [{"member": "e⁻ + GeH(NH2) → GeH⁻ + NH2 (X = H)", "ωB97M-V": 2.68, "PBE0-D3(BJ)": 2.47, "r²SCAN-D4": 2.31, "B2GP-PLYP-D3(BJ)": 2.68, "CCSD(T)": 2.61}, {"member": "e⁻ + GeMe(NH2) → GeMe⁻ + NH2 (X = Me)", "ωB97M-V": 3.05, "PBE0-D3(BJ)": 2.84, "r²SCAN-D4": 2.69, "B2GP-PLYP-D3(BJ)": 3.03, "CCSD(T)": 2.97}, {"member": "e⁻ + GeF(NH2) → GeF⁻ + NH2 (X = F)", "ωB97M-V": 2.96, "PBE0-D3(BJ)": 2.75, "r²SCAN-D4": 2.65, "B2GP-PLYP-D3(BJ)": 2.95, "CCSD(T)": 2.93}, {"member": "e⁻ + GeCl(NH2) → GeCl⁻ + NH2 (X = Cl)", "ωB97M-V": 2.53, "PBE0-D3(BJ)": 2.35, "r²SCAN-D4": 2.25, "B2GP-PLYP-D3(BJ)": 2.52, "CCSD(T)": 2.49}, {"member": "e⁻ + Ge(NH2)2 → Ge(NH2)⁻ + NH2 (X = NH2, amido)", "ωB97M-V": 3.44, "PBE0-D3(BJ)": 3.22, "r²SCAN-D4": 3.1, "B2GP-PLYP-D3(BJ)": 3.43, "CCSD(T)": 3.38}, {"member": "e⁻ + Ge(NH2)(dmamp) → Ge(dmamp)⁻ (rearranged) + NH2 (X = dmamp, 1-dimethylamino-2-methyl-2-propoxo)", "note": "Ge(dmamp)⁻ has 1 stretched or broken Ge–N bond (4.86 Å). So this value isn't comparable with an intact ion's.", "ωB97M-V": 3.39, "PBE0-D3(BJ)": 3.2, "r²SCAN-D4": 3.06, "B2GP-PLYP-D3(BJ)": 3.42}], "agreement": {"margin": 0.05, "all methods": {"on_each_member's_sign": {"agree": 6, "disagree": 0}, "on_each_pair's_order": {"agree": 13, "disagree": 0, "too_close_to_tell": 2}}, "PBE0-D3(BJ) against ωB97M-V": {"on_each_member's_sign": {"agree": 6, "disagree": 0}, "on_each_pair's_order": {"agree": 14, "disagree": 0, "too_close_to_tell": 1}, "mean_difference": -0.203, "mean_absolute_difference_as_percent_of_the_mean_size": 6.8, "mean_absolute_difference_in_changes_between_members_as_percent_of_their_mean_size": 3.8}, "r²SCAN-D4 against ωB97M-V": {"on_each_member's_sign": {"agree": 6, "disagree": 0}, "on_each_pair's_order": {"agree": 13, "disagree": 0, "too_close_to_tell": 2}, "mean_difference": -0.332, "mean_absolute_difference_as_percent_of_the_mean_size": 11.0, "mean_absolute_difference_in_changes_between_members_as_percent_of_their_mean_size": 9.0}, "B2GP-PLYP-D3(BJ) against ωB97M-V": {"on_each_member's_sign": {"agree": 6, "disagree": 0}, "on_each_pair's_order": {"agree": 14, "disagree": 0, "too_close_to_tell": 1}, "mean_difference": -0.00333, "mean_absolute_difference_as_percent_of_the_mean_size": 0.4, "mean_absolute_difference_in_changes_between_members_as_percent_of_their_mean_size": 4.1}, "CCSD(T) against ωB97M-V": {"on_each_member's_sign": {"agree": 5, "disagree": 0}, "on_each_pair's_order": {"agree": 9, "disagree": 0, "too_close_to_tell": 1}, "mean_difference": -0.056, "mean_absolute_difference_as_percent_of_the_mean_size": 1.9, "mean_absolute_difference_in_changes_between_members_as_percent_of_their_mean_size": 5.9}}}]}